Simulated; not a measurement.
{"formula": "Sr2MgZn", "space_group": "P4/mmm", "property": "electric field gradients and quadrupole couplings", "method": {"name": "r²SCAN", "program": "dft", "known_error": "In our tests on 74 crystals, 83 quadrupole couplings of various elements lay typically 10% from the measured ones, and within 25% four times in five, though small ones can be far off."}, "notes": ["The gradients are for atoms at rest. Vzz is the tensor's principal value of largest size. A coupling is the size of eQVzz/h, for the isotope's tabulated quadrupole moment Q (Stone, IAEA, INDC(NDS)-0833, 2021)."], "caution": "Some of these results are doubtful; see the notes after them.", "structure": {"cell": {"a": 3.962, "c": 8.382}, "sites": [["Sr", "2g", 0, 0, 0.2753], ["Mg", "1c", 0.5, 0.5, 0], ["Zn", "1d", 0.5, 0.5, 0.5]], "relaxed_in": "r²SCAN", "starting_structure": "a calculated one from the Alexandria database"}, "values": {"sites": {"Sr": {"Vzz_1e21_V_per_m2": -0.29, "asymmetry": 0.0, "isotope": "87Sr", "quadrupole_coupling_size_MHz": 2.13, "highest_NQR_line_MHz": 0.355}, "Mg": {"Vzz_1e21_V_per_m2": -0.14, "asymmetry": 0.0, "isotope": "25Mg", "quadrupole_coupling_size_MHz": 0.694, "highest_NQR_line_MHz": 0.208}, "Zn": {"Vzz_1e21_V_per_m2": 0.09, "asymmetry": 0.0, "Vzz_axis": "along c", "isotope": "67Zn", "quadrupole_coupling_size_MHz": 0.256, "highest_NQR_line_MHz": 0.077}}}, "ground_state": {"method": "r²SCAN", "program": "dft", "energy_above_hull_meV_per_atom": 39, "magnetic_order": "none"}, "notes_on_the_results": {"notes": ["At Sr and Mg, a coarser mesh of k-points may change the gradient by up to a quarter, or by 0.04 × 10²¹ V/m² where it is small."]}, "run_times": {"this_property": ["r²SCAN single point with electric field gradients (4 atoms, 7,938 k-points): 12 s on 16 vCPUs (AMD EPYC).", "r²SCAN single point with electric field gradients (4 atoms, 3,072 k-points): 21 s on 4 vCPUs (AMD EPYC).", "Together these used 4.6 vCPU-minutes."]}}